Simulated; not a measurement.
{"formula": "Cs3Ag2I2Br3", "space_group": "I4/mmm", "property": "refractive index and optical absorption", "method": {"name": "r²SCAN+rVV10 by independent particles, moved to HSE06's gap, without excitons, local fields, phonons or spin–orbit coupling", "program": "dft", "known_error": "In our tests on 54 crystals with direct gaps over 1.2 eV, it missed the refractive index measured below the gap by 3% on average, while Abbe numbers were about a quarter too high, and absorption near the edge was often only half the measured."}, "notes": ["If p, d or f levels of I form a band edge, spin–orbit coupling mixes them, which can brighten a weak or forbidden transition, though not one that parity forbids.", "The onsets share the error of HSE06's gap. In our tests on 80 compounds of Cu or Ag, HSE06 missed the measured gap by 0.35 eV on average, and was usually too narrow.", "Coordinates of k are in the reciprocal axes of the conventional cell.", "The remaining notes are on the crystal's structure and ground state.", "r²SCAN+rVV10 puts Cu's and Ag's filled d levels too high, so such a compound's gap is typically 1 to 2 eV too narrow, and can close."], "caution": "Some of these results are doubtful; see the notes after them.", "values": {"refractive_index_at_long_wavelengths": 1.82, "electronic_permittivity": 3.32, "refractive_index_at_589_nm": 1.88, "refractive_index_at_589_nm_by_polarisation": {"across c": 1.9, "along c": 1.83}, "birefringence_at_long_wavelengths": 0.049, "birefringence_at_589_nm": 0.065, "abbe_number": null, "onset_of_direct_absorption_at_1_per_μm_eV": 3.86, "onset_above_band_gap_eV": 1.79, "onset_of_direct_absorption_at_10_per_μm_eV": 4.19, "direct_absorption_at_589_nm_per_μm": 0, "efficiency_of_an_ideal_solar_cell_0.5_μm_thick_by_direct_absorption_percent": 0.1}, "structure": {"cell": {"a": 5.485, "c": 28.247}, "sites": [["Cs", "2a", 0, 0, 0], ["Cs", "4e", 0, 0, 0.3643], ["Ag", "4e", 0, 0, 0.2139], ["I", "4d", 0, 0.5, 0.25], ["Br", "2b", 0, 0, 0.5], ["Br", "4e", 0, 0, 0.1209]], "relaxed_in": "r²SCAN+rVV10", "starting_structure": "a calculated one from the Alexandria database"}, "ground_state": {"method": "r²SCAN+rVV10", "program": "dft", "energy_above_hull_meV_per_atom": 68, "magnetic_order": "none"}, "notes_on_the_results": {"notes": ["Every transition is moved up by 0.65 eV, which makes the least direct gap 3.28 eV, as in HSE06. The band gap in HSE06 is 2.07 eV, and without phonons nothing is absorbed between the two.", "The transition across r²SCAN+rVV10's least direct gap, at a point near k = (0.06, 0.06, 1), is forbidden or nearly so: its Kane energy 2|p|²/m is under 0.01 eV. The first transition at that point whose mean Kane energy is 1 eV or more lies 0.82 eV higher.", "Direct absorption that is under 1 per μm, but can still matter in a thick piece, begins at the least direct gap of 3.28 eV.", "The polarisations' onsets lie close together: their spread, from where one reaches 1 per μm to where all do, is 0.04 eV.", "Up to 10 eV, the mean ε₂, smoothed by 0.1 eV, has a peak of 4.1 at 7.3 eV.", "The mean index rises by 0.0429 from 656 to 486 nm, for an Abbe number of 20.4, which doesn't count, since with phonons the crystal would absorb some of that light across its indirect gap.", "Sunlight (AM1.5G) offers 13.1 mA/cm² above the band gap of 2.07 eV, of which a film 500 nm thick on a mirror, with no reflection at its front, absorbs 0.1 by direct transitions. With only the radiative loss of a perfect absorber with that gap, a film's efficiency would be 0.1%. With so indirect a gap a real film also absorbs with a phonon's help, as silicon does, and could be far more efficient.", "Spin–orbit coupling, which is left out, narrows the least direct gap by 0.32 eV, and may move the onsets by as much. A solar cell's efficiency could be far from this one."]}, "run_times": {"this_property": ["HSE06 single point with band energies (10 atoms, 49 k-points, bands at 4 k-points): 23 s on 16 vCPUs (Intel Xeon).", "r²SCAN+rVV10 single point with independent-particle optics (10 atoms, 49 k-points, 131 bands, k·p interpolation between the k-points): 86 s on 4 vCPUs (Intel Xeon).", "r²SCAN+rVV10 single point with independent-particle optics (10 atoms, 49 k-points, 1 k-point for the optics, 28 empty bands): 45 s on 4 vCPUs (Intel Xeon).", "Together these used 15 vCPU-minutes."]}}